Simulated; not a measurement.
{"formula": "Sc2RhAl3", "space_group": "P6_3/mmc", "property": "a calculation that gave no result", "of": {"calculation": "magnetocrystalline anisotropy", "settings": {"functional": "r2SCAN", "self-consistent": false}}, "method": {"name": "magnetocrystalline anisotropy, for the crystal as relaxed in r²SCAN", "program": "dft"}, "caution": "The crystal's structure or ground state is in some doubt; see the notes after the results.", "structure": {"cell": {"a": 5.311, "c": 8.417}, "sites": [["Sc", "4f", "1/3", "2/3", 0.0571], ["Rh", "2a", 0, 0, 0], ["Al", "6h", 0.8338, 0.6676, 0.25]], "relaxed_in": "r²SCAN", "starting_structure": "a calculated one from the Open Quantum Materials Database"}, "ground_state": {"method": "r²SCAN", "program": "dft", "energy_above_hull_meV_per_atom": 0, "magnetic_order": "ferromagnetic"}, "notes_on_the_results": {"notes": ["The anisotropy is not settled, since the spins' response to spin–orbit coupling could not be solved.", "The remaining notes are on the crystal's structure and ground state.", "DFT often gives a metal weak moments that the real one lacks, so this one's may not be real."]}, "run_times": {"this_calculation": ["r²SCAN single point with force-theorem magnetic anisotropy, stopped by an error (12 atoms, 245 k-points, spin-polarised): 19 s on 16 vCPUs (AMD EPYC)."]}}